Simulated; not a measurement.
{"material": "Hf0.5Zr0.5O2 with La on 6.25% of the cation sites, Ti on 3.12% of the cation sites and compensating vacancies on 1.56% of the O sites, stress-free", "series": ["Hf0.5Zr0.5O2 with 2 X on cation sites, 1 Ti on cation sites and 1 anion vacancy, in a cell of 32 formula units, stress-free: the element X changes", "Hf0.5Zr0.5O2 with 2 La on cation sites, 1 X on cation sites and 1 anion vacancy, in a cell of 32 formula units, stress-free: the element X changes", "Fluorite oxides with 2 La on cation sites, 1 Ti on cation sites and 1 anion vacancy, in a cell of 32 formula units, stress-free: the host changes", "Hf0.5Zr0.5O2 with 2n La on cation sites, n Ti on cation sites and n anion vacancies, in a cell of 32 formula units, stress-free: the number n changes"], "method": "Plane-wave PAW DFT in our DFT code, with static nuclei, in a neutral periodic cell of 32 formula units, Zr15Hf14La2TiO63. Structures were searched with the learned potential PET-MAD, which also proposed the steps, and relaxed on r²SCAN+rVV10's forces at the k-point (¼, ¼, ¼). Values in r²SCAN, PBEsol and LDA are each relaxed again in that functional, on its own lattice, and HSE06's are single points on the r²SCAN+rVV10 structures. Energies, gaps and charges are taken on four k-points that include Γ, after a search for lower electronic states, which also tries spin in the main method, and in the others if the gap is narrow. A gap is between the last filled and the first empty level there, a defect's included. The smooth cutoff is centred at 570 eV, or 510 eV in HSE06. The cell's edges are free and its angles held, but for the monoclinic phase's own. The polar phase's long axis is a, its polar and spacer layers alternate along b, and its polar axis is c. Space groups are those of the pure oxides. Each phase was tested for a plateau by relaxing its atoms further, towards 0.001 eV/Å, and then its cell if they moved, and any fall of over 0.5 meV per formula unit was kept. The cations are in one fixed quasi-random arrangement. Coordinations are Hoppe's effective ones, with their weighted bond lengths. PET-MAD tried each compensating vacancy or guest anion on each site in turn, separately in each stress-free phase. The search for the tetragonal phase leans against forms in which Hf and Zr lose their eighth bond, and of two searches for a sevenfold phase, one that keeps it whole is preferred to one that half collapses. Two cells' levels are lined up by the mean electrostatic potential at their O atoms. There is no vibrational, surface or interface energy.", "known_errors": ["The checks against measurements give mean differences, for r²SCAN+rVV10 unless another method is named. Our marks were set beforehand. A value's is in brackets, and changes between compositions or stresses have to be within 50% of their size, with 80% going the right way.", "The polar phase's lattice constants, against measured ones of HfO2 with Ce, Y or Zr and of ZrO2: 0.6% off on 16 values (mark 1%). This met our marks.", "The HSE06 gap, against a film of Hf0.5Zr0.5O2: 6% too high on 1 value (mark 10%). This met our marks.", "The tetragonal phase's energy over the monoclinic's at 0 K, against the heats of that change in hot HfO2 and ZrO2: 28% too high on 2 values (mark 30%); the change is 98% off. This missed our marks.", "Whether the dopants with which one lab found a high remanent polarisation (Y, La, Sr, Ba, Nd, Sm and Er) favour polar over monoclinic HfO2, at 6.25%, more than those with a low one (Al, Ga, In, Mg, Co and Ni): 42 of 42 pairs go the right way. This met our marks. The order within either group wasn't tested.", "Which way HfO2's phases move with more Y, Sr, Ba, Mg or Ce, against experiment: 5 of 6 go the right way. This met our marks. The wrong one is Mg's.", "Other dopants weren't checked, nor the effects of vacancies or strain.", "VASP's r²SCAN+rVV10 differs by 6% on 23 energies (of 36 meV per formula unit on average).", "In undoped crystals, on 33 energies (of 47 meV per formula unit on average), the differences from the RPA are 6% for r²SCAN+rVV10, 33% for r²SCAN, 13% for PBEsol, 35% for LDA and 50% for HSE06.", "A doped cell's stress-free phases are searched twice, the second time harder. So a lower form may remain.", "Another quasi-random arrangement of the dopants changed 84 energies between phases by 24% on average, and 28 meV per formula unit at most."], "energy_over_the_polar_phase_meV_per_formula_unit": {"monoclinic (P2₁/c)": {"r²SCAN+rVV10": -15.7, "r²SCAN": -32.8, "PBEsol": -34.0, "LDA": -19.3, "HSE06": -46.4, "methods_agree_on_the_sign": "yes"}, "antipolar orthorhombic (Pbca)": {"r²SCAN+rVV10": -11.5, "r²SCAN": -7.8, "PBEsol": -8.8, "LDA": -10.6, "HSE06": -5.4, "methods_agree_on_the_sign": "yes"}, "tetragonal (P4₂/nmc)": {"r²SCAN+rVV10": 6.7, "r²SCAN": 7.5, "PBEsol": 2.9, "LDA": -5.3, "HSE06": 1.7, "methods_agree_on_the_sign": "no"}}, "lowest_of_these": {"r²SCAN+rVV10": "monoclinic", "r²SCAN": "monoclinic", "PBEsol": "monoclinic", "LDA": "monoclinic", "HSE06": "monoclinic"}, "r²SCAN+rVV10_over_the_polar_phase_in_two_other_quasi_random_arrangements_searched_once_meV_per_formula_unit": [{"monoclinic": -31.6, "antipolar": -16.3, "tetragonal": -5.3}, {"monoclinic": -26.7, "antipolar": -10.4, "tetragonal": 0.5}], "changes": {"from": "Hf0.5Zr0.5O2, stress-free", "the monoclinic (P2₁/c) phase's energy over the polar phase's, in meV per formula unit": {"r²SCAN+rVV10": 23.2, "r²SCAN": 22.9, "PBEsol": 22.4, "LDA": 24.9, "HSE06": 19.2, "methods_agree_on_the_sign": "yes"}, "the antipolar orthorhombic (Pbca) phase's energy over the polar phase's, in meV per formula unit": {"r²SCAN+rVV10": 5.3, "r²SCAN": 5.2, "PBEsol": 5.2, "LDA": 5.3, "HSE06": 5.1, "methods_agree_on_the_sign": "yes"}, "the tetragonal (P4₂/nmc) phase's energy over the polar phase's, in meV per formula unit": {"r²SCAN+rVV10": -47.2, "r²SCAN": -48.9, "PBEsol": -47.6, "LDA": -44.5, "HSE06": -52.5, "methods_agree_on_the_sign": "yes"}, "the polar phase's gap, in eV": {"r²SCAN+rVV10": -1.19, "r²SCAN": -1.19, "PBEsol": -1.0, "LDA": -1.01, "HSE06": -1.06, "methods_agree_on_the_sign": "yes"}, "the polar phase's last filled and first empty levels, in eV": {"HSE06": [0.05, -1.02]}}, "phases": {"polar orthorhombic (Pca2₁)": {"search": "PET-MAD relaxed 91 starts, of which 91 kept this phase, and r²SCAN+rVV10 refined 12.", "r²SCAN+rVV10": {"a_b_c_A": [5.271, 5.063, 5.102], "volume_per_cation_site_A3": 34.04, "by_element": {"La": {"coordination": 6.6, "bond_A": 2.388, "bader_charge_e": 2.13}, "Hf": {"coordination": 6.6, "bond_A": 2.126, "bader_charge_e": 2.72}, "Zr": {"coordination": 6.6, "bond_A": 2.146, "bader_charge_e": 2.69}, "Ti": {"coordination": 5.7, "bond_A": 2.013, "bader_charge_e": 2.34}, "O": {"coordination": 3.3, "bond_A": 2.135, "bader_charge_e": -1.35}}, "mean_anion_shifts_from_fluorite_A": {"tetragonal_along_a": 0.346, "polar_along_c": 0.272, "antipolar_along_c": 0.271}, "rms_shift_from_the_pure_phase_A": 0.14}, "r²SCAN": {"a_b_c_A": [5.291, 5.075, 5.118]}, "PBEsol": {"a_b_c_A": [5.26, 5.057, 5.095]}, "LDA": {"a_b_c_A": [5.212, 5.019, 5.053]}, "gap_eV": {"r²SCAN+rVV10": 3.39, "r²SCAN": 3.39, "PBEsol": 3.03, "LDA": 3.04, "HSE06": 4.66}, "lowest_sites_found": [{"what": "anion vacancy", "bonded_sites": ["Hf", "Hf", "La"], "nearest_dopant_A": 2.0}]}, "monoclinic (P2₁/c)": {"search": "PET-MAD relaxed 91 starts, of which 90 kept this phase, and r²SCAN+rVV10 refined 17.", "r²SCAN+rVV10": {"a_b_c_A": [5.283, 5.158, 5.23], "angles_deg": [90.0, 90.0, 98.6], "volume_per_cation_site_A3": 35.23, "by_element": {"La": {"coordination": 6.6, "bond_A": 2.372, "bader_charge_e": 2.15}, "Hf": {"coordination": 6.6, "bond_A": 2.127, "bader_charge_e": 2.72}, "Zr": {"coordination": 6.6, "bond_A": 2.141, "bader_charge_e": 2.68}, "Ti": {"coordination": 5.2, "bond_A": 1.966, "bader_charge_e": 2.31}, "O": {"coordination": 3.3, "bond_A": 2.134, "bader_charge_e": -1.35}}}, "r²SCAN": {"a_b_c_A": [5.325, 5.183, 5.228], "angles_deg": [90.0, 90.0, 98.9]}, "PBEsol": {"a_b_c_A": [5.295, 5.161, 5.215], "angles_deg": [90.0, 90.0, 99.1]}, "LDA": {"a_b_c_A": [5.235, 5.115, 5.181], "angles_deg": [90.0, 90.0, 99.0]}, "gap_eV": {"r²SCAN+rVV10": 3.12, "r²SCAN": 3.1, "PBEsol": 2.73, "LDA": 2.75, "HSE06": 4.36}, "last_filled_and_first_empty_levels'_shifts_from_the_polar_phase_eV": {"HSE06": [0.0, -0.29]}, "lowest_sites_found": [{"what": "anion vacancy", "bonded_sites": ["Hf", "Ti", "Zr"], "nearest_dopant_A": 2.1}]}, "antipolar orthorhombic (Pbca)": {"search": "PET-MAD relaxed 91 starts, of which 91 kept this phase, and r²SCAN+rVV10 refined 15.", "r²SCAN+rVV10": {"a_b_c_A": [5.257, 5.036, 5.106], "volume_per_cation_site_A3": 33.79, "by_element": {"La": {"coordination": 6.6, "bond_A": 2.389, "bader_charge_e": 2.14}, "Hf": {"coordination": 6.7, "bond_A": 2.129, "bader_charge_e": 2.72}, "Zr": {"coordination": 6.7, "bond_A": 2.148, "bader_charge_e": 2.69}, "Ti": {"coordination": 6.3, "bond_A": 2.037, "bader_charge_e": 2.35}, "O": {"coordination": 3.3, "bond_A": 2.138, "bader_charge_e": -1.35}}}, "r²SCAN": {"a_b_c_A": [5.27, 5.052, 5.123]}, "PBEsol": {"a_b_c_A": [5.248, 5.031, 5.098]}, "LDA": {"a_b_c_A": [5.207, 4.992, 5.053]}, "gap_eV": {"r²SCAN+rVV10": 3.46, "r²SCAN": 3.45, "PBEsol": 3.09, "LDA": 3.1, "HSE06": 4.73}, "last_filled_and_first_empty_levels'_shifts_from_the_polar_phase_eV": {"HSE06": [-0.02, 0.06]}, "lowest_sites_found": [{"what": "anion vacancy", "bonded_sites": ["Hf", "Hf", "La"], "nearest_dopant_A": 2.0}]}, "tetragonal (P4₂/nmc)": {"search": "PET-MAD relaxed 107 starts, of which 104 kept this phase, and r²SCAN+rVV10 refined 13.", "r²SCAN+rVV10": {"a_b_c_A": [5.194, 5.121, 5.103], "volume_per_cation_site_A3": 33.93, "by_element": {"La": {"coordination": 7.7, "bond_A": 2.426, "bader_charge_e": 2.15}, "Hf": {"coordination": 6.6, "bond_A": 2.135, "bader_charge_e": 2.73}, "Zr": {"coordination": 6.7, "bond_A": 2.154, "bader_charge_e": 2.69}, "Ti": {"coordination": 4.4, "bond_A": 1.887, "bader_charge_e": 2.3}, "O": {"coordination": 3.3, "bond_A": 2.143, "bader_charge_e": -1.35}}, "rms_shift_from_the_pure_phase_A": 0.26, "share_of_Hf_and_Zr_with_eight_bonds_of_those_that_vacancies_allow": 0.75}, "r²SCAN": {"a_b_c_A": [5.222, 5.134, 5.117]}, "PBEsol": {"a_b_c_A": [5.18, 5.115, 5.095]}, "LDA": {"a_b_c_A": [5.118, 5.073, 5.054]}, "gap_eV": {"r²SCAN+rVV10": 3.89, "r²SCAN": 3.94, "PBEsol": 3.53, "LDA": 3.47, "HSE06": 5.19}, "last_filled_and_first_empty_levels'_shifts_from_the_polar_phase_eV": {"HSE06": [-0.09, 0.44]}, "lowest_sites_found": [{"what": "anion vacancy", "bonded_sites": ["Hf", "Hf", "Ti", "Zr"], "nearest_dopant_A": 2.1}]}, "non-polar orthorhombic (Pbcn)": {"search": "PET-MAD relaxed 155 starts, of which 95 kept this phase, and r²SCAN+rVV10 refined 12.", "not_found": "In r²SCAN+rVV10 it relaxed to a structure nearer to the polar phase. It ended 0.13 Å rms from the pure polar phase, with 0 atoms over 0.7 Å from its sites, and 9% of the way to the antipolar phase. That end lies at +1.1 meV per formula unit from the polar phase."}}, "r²SCAN+rVV10_structure_of_the_polar_phase": {"cell_A": [[10.542, 0.0, 0.0], [0.0, 10.126, 0.0], [0.0, 0.0, 10.203]], "fractional_positions": {"La": "0.0091 0.0004 0.0067; 0.4995 0.4905 0.4954", "Hf": "0.0118 0.0064 0.5020; 0.9847 0.2422 0.7534; 0.0197 0.5129 0.4989; 0.9868 0.7400 0.2539; 0.2451 0.2401 0.5125; 0.2642 0.7457 0.4977; 0.4918 0.2366 0.2321; 0.4848 0.2376 0.7570; 0.5175 0.5111 0.9989; 0.4838 0.7444 0.2459; 0.7347 0.0109 0.7483; 0.7692 0.2483 0.0019; 0.7721 0.2434 0.5030; 0.7673 0.7371 0.9951", "Zr": "0.9873 0.2486 0.2538; 0.0189 0.5111 0.0020; 0.9820 0.7389 0.7452; 0.2396 0.0110 0.2599; 0.2355 0.0047 0.7509; 0.2628 0.2427 0.9994; 0.2358 0.5128 0.7482; 0.2710 0.7377 0.9998; 0.5180 0.0039 0.9972; 0.5159 0.0147 0.5007; 0.4876 0.7433 0.7465; 0.7370 0.0105 0.2498; 0.7361 0.5143 0.2489; 0.7344 0.5079 0.7489; 0.7615 0.7424 0.4981", "Ti": "0.2347 0.5075 0.2482", "O": "0.1439 0.1543 0.1402; 0.1113 0.1455 0.3838; 0.1273 0.1413 0.6303; 0.1271 0.1565 0.8725; 0.0756 0.4182 0.1880; 0.2044 0.4157 0.4238; 0.0783 0.4023 0.6691; 0.1877 0.4129 0.9286; 0.1416 0.6436 0.1293; 0.1149 0.6467 0.3778; 0.1340 0.6447 0.6229; 0.1181 0.6412 0.8730; 0.0809 0.9073 0.2095; 0.1892 0.9222 0.4445; 0.0645 0.9088 0.6804; 0.1955 0.8999 0.9192; 0.3864 0.1099 0.1250; 0.3684 0.1547 0.3791; 0.3796 0.1120 0.6245; 0.3680 0.1055 0.8763; 0.3226 0.3614 0.1909; 0.3328 0.3531 0.6592; 0.4341 0.3389 0.9349; 0.3903 0.6103 0.1213; 0.3529 0.6212 0.3598; 0.3754 0.6193 0.6254; 0.3724 0.6030 0.8725; 0.3239 0.8510 0.1702; 0.4274 0.8572 0.4166; 0.3226 0.8469 0.6727; 0.4408 0.8376 0.9255; 0.6341 0.1488 0.1214; 0.6113 0.1526 0.3724; 0.6350 0.1495 0.6239; 0.6149 0.1422 0.8746; 0.5650 0.4136 0.1874; 0.6922 0.4039 0.4238; 0.5733 0.4027 0.6998; 0.6847 0.4127 0.9386; 0.6354 0.6456 0.1222; 0.6188 0.6565 0.3694; 0.6335 0.6440 0.6258; 0.6193 0.6451 0.8746; 0.5728 0.9120 0.1774; 0.6836 0.9171 0.4308; 0.5673 0.9151 0.6762; 0.6884 0.9104 0.9265; 0.8748 0.1233 0.1375; 0.8656 0.1091 0.3807; 0.8850 0.1054 0.6276; 0.8565 0.1202 0.8689; 0.8247 0.3549 0.1750; 0.9417 0.3432 0.4328; 0.8243 0.3428 0.6778; 0.9407 0.3399 0.9329; 0.8874 0.6141 0.1236; 0.8685 0.6074 0.3738; 0.8850 0.6039 0.6199; 0.8672 0.5934 0.8740; 0.8284 0.8519 0.1687; 0.9320 0.8408 0.4290; 0.8146 0.8419 0.6761; 0.9276 0.8192 0.9172"}}, "run_times": ["one phase's search with PET-MAD, and its r²SCAN+rVV10 relaxations in our DFT code, 20 runs (95 atoms): 503 to 3,101 s each on 8 vCPUs (AMD EPYC, Intel Xeon).", "tighter r²SCAN+rVV10 relaxations of the phases in our DFT code, 12 runs (95 atoms): 51 to 227 s each on 8 vCPUs (AMD EPYC, Intel Xeon).", "r²SCAN+rVV10 single points in our DFT code, with a search for lower electronic states and Bader charges (95 atoms): 1,460 s on 8 vCPUs (AMD EPYC).", "the phases, bands and saddle relaxed again in r²SCAN, in our DFT code, with steps from PET-MAD (95 atoms): 2,186 s on 8 vCPUs (AMD EPYC).", "tighter r²SCAN relaxations of the phases in our DFT code (95 atoms): 329 s on 8 vCPUs (Intel Xeon).", "r²SCAN single points in our DFT code, with a search for lower electronic states (95 atoms): 819 s on 8 vCPUs (Intel Xeon).", "the phases, bands and saddle relaxed again in PBEsol, in our DFT code, with steps from PET-MAD (95 atoms): 1,384 s on 8 vCPUs (AMD EPYC).", "tighter PBEsol relaxations of the phases in our DFT code (95 atoms): 209 s on 8 vCPUs (Intel Xeon).", "PBEsol single points in our DFT code, with a search for lower electronic states (95 atoms): 170 s on 8 vCPUs (AMD EPYC).", "the phases, bands and saddle relaxed again in LDA, in our DFT code, with steps from PET-MAD (95 atoms): 1,976 s on 8 vCPUs (AMD EPYC).", "tighter LDA relaxations of the phases in our DFT code (95 atoms): 345 s on 8 vCPUs (Intel Xeon).", "LDA single points in our DFT code, with a search for lower electronic states (95 atoms): 229 s on 8 vCPUs (AMD EPYC).", "HSE06 single points in our DFT code, with a search for lower electronic states (95 atoms): 2,488 s on 16 vCPUs (Intel Xeon).", "r²SCAN+rVV10 single points in our DFT code, with a search for lower electronic states, 2 runs (95 atoms): 334 to 349 s each on 8 vCPUs (Intel Xeon)."]}